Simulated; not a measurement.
{"formula": "MgSiO3", "space_group": "C2/c", "property": "point defect", "of": {"defect": "Si on Mg's site", "site": ["Mg", "4e", 0, 0.0958, 0.25]}, "method": {"name": "DD-RSH-CAM supercell at one k-point, with the atoms held where r²SCAN left them after a search in PBEsol, and corrected for its size", "program": "VASP 6.6.1, with our DFT code for the band gap and the permittivities, and pydefect 0.10.1 for the correction", "known_error": "This sort of defect wasn't checked systematically, but donors' levels deeper than 0.1 eV were 0.4 eV from measured ones on average, and anion vacancies' 0.2 eV."}, "notes": ["Charges from +2 to 0 were calculated, in a supercell of 80 atoms whose images lie 9.6 Å apart. There, at one mean-value k-point, away from Γ, VASP relaxed twelve defect structures with PBEsol, and then, with r²SCAN, the best at each charge that the defect held. A relaxation stops, often at its first step in the second functional, once it is predicted to gain under 4 meV more in the first or 8 meV in the second, and that gain is counted. One that runs out of steps may have up to 50 meV left. The size correction (after Kumagai and Oba) uses a static permittivity of 6.1 to 8.3 by axis. Of two sites it is on the one that is lowest at a charge of +2, by 1.08 eV in PBEsol. Its other charges were started only there, and on another site its levels may differ.", "Only the nearest neighbours are listed, so longer bonds may be left out.", "In our tests on nine oxides of Zn, Cd or main-group metals, DD-RSH-CAM's gap was always wider than the measured one, by 0.7 eV on average. So this gap may be too wide, and levels may lie nearer one edge or both than is given.", "The remaining notes are on the crystal's structure and ground state.", "A real form can lie above another if it is made at high pressure or temperature. DFT can also misrank two forms, as r²SCAN puts rutile above anatase, and hcp Co above bcc.", "The gap in r²SCAN is typically 20 to 30% too narrow, by our tests."], "caution": "Some of these results are doubtful; see the notes after them.", "structure": {"cell": {"a": 9.39, "b": 8.818, "c": 4.993, "beta": 102.45}, "sites": [["Mg", "4e", 0, 0.0958, 0.25], ["Mg", "4e", 0, 0.7286, 0.25], ["Si", "8f", 0.2017, 0.4095, 0.2853], ["O", "8f", 0.1211, 0.2656, 0.1322], ["O", "8f", 0.1218, 0.0916, 0.6408], ["O", "8f", 0.1469, 0.4419, 0.5785]], "relaxed_in": "r²SCAN", "starting_structure": "a calculated one from the Materials Project"}, "values": {"host_band_gap_eV": 8.99, "stable_charges": [2, 0], "further_charges_may_be_stable": true, "transition_levels": [{"charges": "+2/0", "above_valence_band_eV": 6.25, "below_conduction_band_eV": 2.74}]}, "ground_state": {"method": "r²SCAN", "program": "our DFT code", "energy_above_hull_meV_per_atom": 9, "magnetic_order": "none"}, "notes_on_the_results": {"notes": ["VASP then ran DD-RSH-CAM on three of the defect's structures and on the perfect cell, with the atoms held. Those are the states that were stable in r²SCAN or might become so, and the hybrid hasn't tested any other charge. The valence-band top is the perfect cell's highest level, moved by r²SCAN's step from its k-point to the true top, and the gap of 9.0 eV is DD-RSH-CAM's by our DFT code. DD-RSH-CAM's share of exact exchange falls from 100% at short range to 36% at long range, which is the inverse of the crystal's electronic permittivity, and is half way between at 0.3 Å.", "As the Fermi level rises through the gap, the defect's charge goes from +2 to 0. (+2/0) lies 6.25 eV above the valence-band top and 2.74 eV below the conduction-band bottom. It takes more than one electron at once, but there the charge +1 lies 0.10 eV higher, so near that a negative U isn't shown. No negative state was found to be stable in the gap.", "Counting from the valence-band top, the study from r²SCAN's energies, in HSE06's gap of 6.6 eV, has (+2/0) at 4.80 eV. That puts (+2/0) 1.84 eV below HSE06's conduction-band bottom.", "At a charge of +2, it has 6 O at 1.82 to 1.91 Å, where Mg had 6 O at 2.04 to 2.15 Å. At a charge of 0, it has 3 O at 1.82 to 1.95 Å, where Mg had 6 O at 2.04 to 2.15 Å (of which 3 O are now 2.38 to 2.73 Å away), and lies 0.3 Å off the site.", "At a charge of +1, DD-RSH-CAM leaves a force of 0.7 eV/Å, net of any in the perfect cell, on an atom of a localised state that misses being stable by 0.10 eV, so that state might gain up to some tenths of an eV by relaxing.", "No run was made at a negative charge, since the search stops where PBEsol shows no level of the defect's own for more electrons, so such a state isn't ruled out.", "The remaining notes are on the crystal's structure and ground state.", "The crystal lies 9 meV per atom above another structure of this formula, a measured one (COD 1548551) in space group P2_1/c."]}, "run_times": {"this_property": ["Our DFT code, r²SCAN DFPT permittivity and Born charges with their ground state (20 atoms, 48 k-points, further k-points of its own for the field's response): 8 s on 16 vCPUs (AMD EPYC).", "Our DFT code, RPA@r²SCAN dielectric matrix at one q-point with its ground state (20 atoms, 2 k-points, 842 empty bands, 150 eV screening cutoff): 16 s on 16 vCPUs (AMD EPYC).", "Our DFT code, DD-RSH-CAM single point (20 atoms, 36 k-points): 36 s on 16 vCPUs (AMD EPYC).", "Our DFT code, DD-RSH-CAM's screened stand-in single point with band energies (20 atoms, 36 k-points, bands at 1 k-point): 83 s on 16 vCPUs (AMD EPYC).", "Our DFT code, r²SCAN single point (20 atoms, 48 k-points): 9 s on 4 vCPUs (AMD EPYC).", "Our DFT code, HSE06 single point with band energies (20 atoms, 36 k-points, bands at 1 k-point): 38 s on 16 vCPUs (AMD EPYC).", "Our DFT code, r²SCAN single point with band energies (20 atoms, 90 k-points, bands at 4 k-points): 12 s on 4 vCPUs (AMD EPYC).", "Our DFT code, r²SCAN DFPT Γ-point phonons, permittivity and Born charges with their ground state (20 atoms, 48 k-points, further k-points of its own for the field's response): 43 s on 16 vCPUs (AMD EPYC).", "pydefect, finite-size charge corrections, 11 runs: 2 to 4 s each on 4 vCPUs (AMD EPYC), summing to 32 s.", "Its runs, timed or not, include those on the perfect crystal, and the semilocal search for the defect's structures."]}}